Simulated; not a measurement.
{"formula": "InGaN2", "space_group": "I-42d", "property": "point defect", "of": {"defect": "Ga on In's site"}, "method": {"name": "HSE06 supercell at one k-point, with the atoms held where r²SCAN left them after a search in PBEsol, and corrected for its size", "program": "VASP 6.6.1, with our DFT code for the band gap and the permittivities, and pydefect 0.10.1 for the correction", "known_error": "This sort of defect wasn't checked systematically, but donors' levels deeper than 0.1 eV were 0.3 eV from measured ones on average, and anion vacancies' 0.5 eV."}, "notes": ["Charges from +2 to −2 were calculated, in a supercell of 64 atoms whose images lie 9.5 Å apart. There, at one mean-value k-point, away from Γ, VASP relaxed 16 defect structures with PBEsol, and then, with r²SCAN, the best at each charge that the defect held. A relaxation stops, often at its first step in the second functional, once it is predicted to gain under 4 meV more in the first or 8 meV in the second, and that gain is counted. One that runs out of steps may have up to 50 meV left. The size correction (after Kumagai and Oba) uses a static permittivity of 12.0 to 12.3 by axis.", "VASP then ran HSE06 on one of the defect's structures and on the perfect cell, with the atoms held. Those are the states that were stable in r²SCAN or might become so, and the hybrid hasn't tested any other charge. The valence-band top is the perfect cell's highest level, moved by r²SCAN's step from its k-point to the true top, and the gap of 1.5 eV is HSE06's by our DFT code.", "An electron that might trap itself beside it wasn't sought. Only the nearest neighbours are listed, so longer bonds may be left out."], "structure": {"cell": {"a": 4.771, "c": 9.364}, "sites": [["In", "4a", 0, 0, 0], ["Ga", "4b", 0, 0, 0.5], ["N", "8d", 0.2863, 0.25, 0.125]], "relaxed_in": "r²SCAN", "starting_structure": "a calculated one from the Alexandria database"}, "values": {"host_band_gap_eV": 1.5, "stable_charges": [0], "transition_levels": []}, "ground_state": {"method": "r²SCAN", "program": "our DFT code", "energy_above_hull_meV_per_atom": 33, "magnetic_order": "none"}, "notes_on_the_results": {"notes": ["The defect is neutral at every Fermi level, with no level found in the gap. No positive state was found to be stable in the gap. No negative state was found to be stable in the gap.", "Counting from the valence-band top, the study from r²SCAN's energies, in the same gap, has no level in the gap.", "At a charge of 0, it has 4 N at 1.99 Å, where In had 4 N at 2.16 Å.", "The remaining notes are on the crystal's structure and ground state.", "At its size, the gap in r²SCAN is typically 20 to 40% too narrow, by our tests, and can be under half the real one."]}, "run_times": {"this_property": ["Our DFT code, r²SCAN single point (8 atoms, 5×5×5 k-mesh): 7 s on 4 vCPUs (AMD EPYC).", "Our DFT code, HSE06 single point (8 atoms, 147 k-points): 8.5 min on 16 vCPUs (AMD EPYC).", "Our DFT code, r²SCAN single point with band energies (8 atoms, 6×6×6 k-mesh, bands at 4 k-points): 8 s on 4 vCPUs (AMD EPYC).", "Our DFT code, r²SCAN DFPT Γ-point phonons, permittivity and Born charges with their ground state (8 atoms, 400 k-points, further k-points of its own for the field's response): 30 s on 16 vCPUs (AMD EPYC).", "pydefect, finite-size charge corrections, 13 runs: 2 to 3 s each on 4 vCPUs, summing to 32 s.", "Its runs, timed or not, include those on the perfect crystal, and the semilocal search for the defect's structures."]}}